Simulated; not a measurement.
{"formula": "CaNi2In2", "space_group": "P4/nmm", "property": "relaxed structure and formation energy", "method": {"name": "r²SCAN", "program": "dft", "known_error": "On alloys and other crystals with few anions or none in our tests, it missed measured formation enthalpies by 0.05 eV per atom and volumes by 1.5% on average. Its competing phases and elements may have used any of our builds. Put on one zero, their energies agreed within 0.13 meV per atom in nine of ten, but about one magnetic run in fifty ended in another state."}, "notes": ["A learned potential took the relaxation's first steps, and DFT finished it. No distortion of lower symmetry was looked for, except any that an order of spins or orbitals brings, so the crystal may be unstable against one.", "The hull is built from a list of measured and predicted phases of these elements, in the same method. Most of those were relaxed by a learned potential and then loosely by DFT, which in a few left the potential's cell as it was.", "In our tests the cohesive energies of 22 transition metals missed by 0.4 eV per atom on average, and a compound carries its elements' errors in proportion.", "The states at the Fermi level are averaged over about 0.1 eV.", "A label such as Ni1 counts that element's sites, in the structure's order.", "The formation energy is relative to fcc Ca, ferromagnetic fcc Ni and tetragonal In.", "Our list of phases has no other structure of this formula, so none was compared."], "values": {"formation_energy_eV_per_atom": -0.241, "energy_above_hull_meV_per_atom": 115, "cohesive_energy_eV_per_atom": 3.48, "band_gap_eV": 0.0, "states_at_fermi_level_per_eV_per_atom": 0.56, "unenhanced_sommerfeld_coefficient_mJ_per_K2_per_mol_of_atoms": 1.31, "density_g_per_cm3": 6.44, "volume_Å3_per_atom": 19.95, "magnetic_order": "none", "dimensions_of_bonding": 3, "is_polar": false, "nearest_neighbours_Å": {"Ni–In": 2.49, "Ca–Ni": 3.21}, "neighbours": {"Ca": "8 Ni (4 at 3.21 and 4 at 3.47 Å) and 9 In (4 at 3.38, 4 at 3.45 and 1 at 3.47 Å)", "Ni1": "4 In at 2.54 Å, 4 Ni at 3.19 Å and 4 Ca at 3.21 Å", "Ni2": "5 In (1 at 2.49 and 4 at 2.57 Å) and 4 Ca at 3.47 Å", "In1": "4 Ni at 2.57 Å, 4 In at 3.19 Å and 4 Ca at 3.45 Å [distorted cuboctahedron]", "In2": "5 Ni (1 at 2.49 and 4 at 2.54 Å) and 5 Ca (4 at 3.38 and 1 at 3.47 Å)"}, "lowest_mixture_of_other_formulas": [{"formula": "CaIn2", "space_group": "P6_3/mmc", "share_of_atoms": 0.6, "formation_energy_eV_per_atom": -0.594, "structure_is_from": "the Materials Project"}, {"formula": "Ni", "share_of_atoms": 0.4}], "energy_above_that_mixture_meV_per_atom": 115}, "structure": {"origin_choice": 2, "cell": {"a": 4.507, "c": 9.819}, "sites": [["Ca", "2c", 0.25, 0.25, 0.2334], ["Ni", "2a", 0.75, 0.25, 0], ["Ni", "2c", 0.25, 0.25, 0.6258], ["In", "2b", 0.75, 0.25, 0.5], ["In", "2c", 0.25, 0.25, 0.8797]], "relaxed_in": "r²SCAN", "before_relaxation": {"source": "a guess, made by putting other elements into a known structure and scaling its cell", "space_group": "P4/nmm", "origin_choice": 2, "cell": {"a": 4.407, "c": 10.415}, "sites": [["Ca", "2c", 0.25, 0.25, 0.2441], ["Ni", "2a", 0.75, 0.25, 0], ["Ni", "2c", 0.25, 0.25, 0.6324], ["In", "2b", 0.75, 0.25, 0.5], ["In", "2c", 0.25, 0.25, 0.8768]]}}, "notes_on_the_results": {"notes": ["No lower state came from starting with parallel or opposed spins."]}, "run_times": {"relaxation_and_ground_state": ["The learned potential PET-OMat, first guess at the structure, which DFT may not use (10 atoms): 11 s on 4 vCPUs (AMD EPYC).", "r²SCAN single point, 9 runs (10 atoms): from 12 s (196 k-points, light settings) to 35 s (192 k-points, spin-polarised, light settings) on 4 vCPUs (Intel Xeon), summing to 3.4 min.", "r²SCAN single point, 3 runs (20 atoms, spin-polarised, light settings): from 28 s (98 k-points) to 49 s (96 k-points) on 16 vCPUs (Intel Xeon), summing to 1.9 min.", "r²SCAN relaxation (10 atoms, 192 k-points, 4 steps): 12 s on 16 vCPUs (Intel Xeon).", "r²SCAN single point with band energies (10 atoms, 216 k-points, bands at 115 k-points): 14 s on 16 vCPUs (Intel Xeon).", "Together these used 51 vCPU-minutes."]}}